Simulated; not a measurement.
{"material": "amorphous Si₆₁Sr₃₉ oxide", "family": "silicate glasses and oxynitrides", "design": {"base": "Si", "second": "Sr", "second_percent": 39, "third": null, "third_percent": 0, "fourth": null, "fourth_percent": 0, "nitrogen": 0}, "nominal_atomic_percent": {"O": 61.69, "Si": 23.37, "Sr": 14.94}, "method": "The learned potential PET-MAD-S 1.6 cooled 6 melts of about 100 atoms (starting temperature 3600 to 4100 K) at 79 to 91 K/ps, with its pressure corrected to DFT's, to 45% of their starting temperature, and then to 300 K in a few ps. r²SCAN+rVV10 then relaxed each glass's atoms and volume at 0 K. Springs kept the hot anions from pairing. So fast a quench leaves more disorder than a real glass has, and the composition may really crystallise or unmix. VASP then calculated the cells in r²SCAN+rVV10 at one k-point, without spin. A learned potential proposes how the ions follow a strain or a field, and directions in which it slides are pinned. That can leave one cell's modulus a fifth too high. The moduli are Voigt's averages, an upper bound. Neighbours are counted within 1.32 times the cation's usual distance to its three nearest anions, and their means are over the cations. The mean bond length averages each kind of bond's median. The formation energy is from the elements' crystals and molecules, with no correction. The electrons' responses are plain r²SCAN's. The spectrum is of independent electrons on a finer mesh, with the empty bands raised by HSE06's shift. Tauc's line is fitted where α is 30,000 to 200,000 per cm, and no gap is given where it ends well below the cells' lowest transitions. The index is at 633 nm, from ε∞ in a finite field, with that spectrum's dispersion.", "check_against_measurements": {"summary": "Against measurements on dense films and bulk glasses of oxides and oxynitrides, this method's mean error, and its root-mean-square error in a change, were: density 1% low and 5% (45 cases); Young's modulus 18% low and 21% (29 cases); index 1% high and 3% (34 cases); dielectric constant κ 3% low and 37% (76 cases); Tauc gap 13% low and 23% (31 cases, and 1 with no value). Over amorphous materials of all sorts, they were 1% high and 2% for 50 bond lengths, and 1% high and 13% for 53 coordination numbers. No formation energy or thermal conductivity was compared.", "properties": {"density": {"bar": "met", "least_change_taken_as_resolved": "12%"}, "Young's modulus": {"bar": "missed, with an error in a change of 21% (23% among films), against a bar of 11% and 64% for predicting no change", "least_change_taken_as_resolved": "26%"}, "refractive index": {"bar": "missed, with an error in a change of 4.1% among films, against a bar of 3.5% and 19% for predicting no change", "least_change_taken_as_resolved": "7%"}, "dielectric constant κ": {"bar": "missed, with an error in a change of 37% (45% among films), against a bar of 15% and 90% for predicting no change", "least_change_taken_as_resolved": "57%"}, "Tauc gap": {"bar": "missed, with an error in a change of 23%, against a bar of 9% and 39% for predicting no change", "least_change_taken_as_resolved": "26%"}, "mean bond length": {"bar": "missed, with an error in a change of 2.7% among films, against a bar of 2% and 22% for predicting no change", "least_change_taken_as_resolved": "4%"}, "mean coordination number": {"bar": "missed, with an error in a change of 13% (15% among films), against a bar of 10% and 69% for predicting no change", "least_change_taken_as_resolved": "17%"}}}, "density_g_per_cm3": {"mean": 3.363, "standard_error": 0.012, "cells": 6}, "youngs_modulus_gpa": {"mean": 63.954, "standard_error": 1.874, "cells": 6}, "refractive_index": {"mean": 1.612, "standard_error": 0.004, "cells": 4}, "static_dielectric_constant": {"mean": 8.39, "standard_error": 0.512, "cells": 4}, "tauc_gap_ev": {"mean": 6.138, "standard_error": 0.023, "cells": 4}, "mean_coordination": {"mean": 5.152, "standard_error": 0.03, "cells": 6}, "mean_bond_length_angstrom": {"mean": 2.139, "standard_error": 0.004, "cells": 6}, "formation_energy_ev_per_atom": {"mean": -3.153, "standard_error": 0.005, "cells": 6}, "neighbours": {"O": {"Si": {"number": 1.522, "median_distance_angstrom": 1.632}, "Sr": {"number": 1.677, "median_distance_angstrom": 2.598}}, "Si": {"O": {"number": 4.014, "median_distance_angstrom": 1.632}}, "Sr": {"O": {"number": 6.933, "median_distance_angstrom": 2.598}}}, "spectrum": {"note": "Near and below the gap it includes the defect states that so fast a quench leaves.", "photon_energy_ev": [5.1, 5.6, 6.1, 6.6, 7.1, 7.6, 8.1, 8.6, 9.1], "epsilon_2": [0.001, 0.005, 0.03, 0.089, 0.203, 0.385, 0.634, 1.035, 1.552]}, "notes_on_the_results": {"remarks": ["HSE06's highest filled and lowest empty levels at Γ, which may be a defect's, lie 5.60, 5.36, 5.59, 5.08 eV apart in the cells. It puts the six levels on each side of the gap 1.11 eV further apart, on average, than r²SCAN does.", "Tauc's line is fitted to the cells' mean r²SCAN spectrum of independent electrons, raised by that much, where α is 30,000 to 200,000 cm⁻¹. α first reaches 10,000 cm⁻¹ at 6.35 eV and 100,000 cm⁻¹ at 7.80 eV.", "The cells' own indices are 1.602, 1.614, 1.620, 1.614, and those cells' mean density is 3.365 g/cm³."]}, "run_times": ["melt and quench on the learned potential PET-MAD-S 1.6, 6 runs (99 to 102 atoms): 4,950 to 6,303 s each on 4 vCPUs (AMD EPYC).", "r²SCAN+rVV10 relaxation in VASP, 6 runs (99 to 102 atoms): 236 to 818 s each on 16 vCPUs (AMD EPYC, Intel Xeon).", "r²SCAN response to a field in VASP, 4 runs (99 to 102 atoms): 715 to 2,137 s each on 16 vCPUs (AMD EPYC, Intel Xeon).", "r²SCAN response to a field in VASP (again, by damped steps, as the Born charges had missed their sum rule) (99 atoms): 1,037 s on 16 vCPUs (AMD EPYC).", "r²SCAN+rVV10 force constants in VASP, 4 runs (99 to 102 atoms): 512 to 651 s each on 16 vCPUs (AMD EPYC, Intel Xeon).", "r²SCAN+rVV10 elastic constants in VASP, 6 runs (99 to 102 atoms): 709 to 1,229 s each on 16 vCPUs (AMD EPYC, Intel Xeon).", "HSE06 levels in VASP, 4 runs (99 to 102 atoms): 155 to 269 s each on 16 vCPUs (AMD EPYC, Intel Xeon).", "r²SCAN optical spectrum in VASP, 4 runs (99 to 102 atoms): 452 to 898 s each on 16 vCPUs (AMD EPYC, Intel Xeon)."]}